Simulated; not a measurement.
{"formula": "BaPbAl4O8", "space_group": "Imm2", "property": "effective masses", "method": {"name": "r²SCAN without spin–orbit coupling or phonons, as the bare bands' conductivity masses, averaged over each edge's carriers at 300 K", "program": "The DFT code and BoltzTraP2 26.3.1"}, "notes": ["A carrier's mass is the harmonic mean over directions.", "The distance to the next band is the least at one k-point, among the states within 0.1 eV of the edge.", "Spin–orbit coupling on its heavy atoms can change the masses markedly.", "Coordinates of k are in the reciprocal axes of the conventional cell.", "The remaining notes are on the crystal's structure and ground state.", "The gap in r²SCAN is typically 20 to 30% too narrow, by our tests.", "With spin–orbit coupling a gap in r²SCAN is usually too narrow, so it needn't be nearer the real one than the gap without."], "caution": "Some of these results are doubtful; see the notes after them.", "structure": {"cell": {"a": 8.387, "b": 9.204, "c": 5.088}, "sites": [["Ba", "2a", 0, 0, 0], ["Pb", "2b", 0, 0.5, 0.4438], ["Al", "8e", 0.2031, 0.335, 0.9668], ["O", "4c", 0.211, 0, 0.5719], ["O", "4d", 0, 0.3342, 0.0495], ["O", "8e", 0.2229, 0.3204, 0.6243]], "relaxed_in": "r²SCAN", "starting_structure": "a calculated one, made by putting other elements into a structure from the Materials Project or the Crystallography Open Database and relaxing it with the learned potential PET-OMat"}, "values": {"electron_mass_mₑ": 1.3, "electron_masses_by_direction_mₑ": {"along c": 0.98, "along b": 1.5, "along a": 1.7}, "electron_density_of_states_mass_mₑ": 2.2, "effective_density_of_conduction_states_at_300_K_per_cm3": 8.1e+19, "conduction_bottom_at": "zone-boundary point k = (0.5, 0.5, 0)", "distance_to_the_next_conduction_band_eV": 0.67, "hole_mass_mₑ": 5.9, "hole_masses_by_direction_mₑ": {"along a": 5.5, "along b": 5.6, "along c": 6.5}, "hole_density_of_states_mass_mₑ": 9.1, "effective_density_of_valence_states_at_300_K_per_cm3": 6.9e+20, "valence_top_at": "near k = (0, 0.66, 0)", "distance_to_the_next_valence_band_eV": 0.62}, "ground_state": {"method": "r²SCAN", "program": "dft", "energy_above_hull_meV_per_atom": 17, "magnetic_order": "none"}, "notes_on_the_results": {"on_the_method": {"known_error": "We have no test on bands as narrow as its holes', whose masses depend strongly on the functional, and whose real carriers often hop as small polarons."}}, "run_times": {"this_property": ["r²SCAN single point with band energies, 2 runs (14 atoms, 45 k-points): 15 s (bands at 1 k-point) and 24 s (bands at 54 k-points) on 4 vCPUs (Intel Xeon).", "r²SCAN single point with band energies, 4 runs (14 atoms, 45 k-points): from 9 s (bands at 287 k-points) to 22 s (bands at 262 k-points) on 16 vCPUs, summing to 59 s.", "BoltzTraP2, band interpolation and Boltzmann transport (14 atoms, 3 bands, 563 irreducible k-points): 4 s on 4 vCPUs (AMD EPYC).", "Together these used 19 vCPU-minutes."]}}